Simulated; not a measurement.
{"formula": "TiGeAs", "space_group": "P4/nmm", "property": "orbital make-up of the electronic states", "method": {"name": "r²SCAN, with Löwdin's projections of the states", "program": "our DFT code", "known_error": "In our tests on 61 crystals, our DFT code and VASP agreed within 0.05 eV on a centre and 1 point on a share nine times in ten, but another choice of orbitals often changes a share by 10 to 60% of itself, and typically moves a centre by 0.1 eV, or by 0.3 for an early metal's d and 0.7 for a metal's p."}, "notes": ["Our DFT code projects the states on free atoms' orbitals, made orthogonal by Löwdin's method, and our own script averages over energy, so counts and shares are approximate.", "A shell's centre is the mean energy of the middle 80% of its filled states, over all its element's atoms, and its marks are the means around their 10% and 90% points. Its count includes its share of the bonds, so a formally empty shell has one too.", "Energies are from the Fermi level, and states are counted down to −17 eV. A shell may have gaps between its marks, so its centre is a mean and needn't be a level. Weight in a distant band can pull a mark far out, and the centre too.", "Densities of states are of both spins, and are converged to about 5%, except beside narrow peaks and in dips. Those at the Fermi level are averaged over about 0.1 eV, so beside a steep edge they take in its tail.", "The rest of the states lies in shells that aren't named, such as most elements' outer s, or in no orbital, as between the atoms. Most metals' empty p shells aren't projected on, so their neighbours' counts and shares take in part of that weight."], "values": {"filled_shells": {"Ti 3d": {"electrons_per_atom": 2.9, "centre_eV": -1.77, "lower_mark_eV": -6.1, "upper_mark_eV": -0.4}, "Ge 4s": {"electrons_per_atom": 1.3, "centre_eV": -8.88, "lower_mark_eV": -12.6, "upper_mark_eV": -3.4}, "Ge 4p": {"electrons_per_atom": 2.8, "centre_eV": null, "lower_mark_eV": null, "upper_mark_eV": -0.9}, "As 4s": {"electrons_per_atom": 1.7, "centre_eV": -10.69, "lower_mark_eV": -12.3, "upper_mark_eV": -7.2}, "As 4p": {"electrons_per_atom": 3.6, "centre_eV": -2.86, "lower_mark_eV": -5.7, "upper_mark_eV": -0.9}}, "states_at_the_fermi_level_per_eV_per_atom": 0.35, "mean_states_per_eV_per_atom_in_ranges_from_the_fermi_level": {"−1.5 to 0 eV": 0.65, "−0.3 to 0 eV": 0.41, "0 to 0.3 eV": 0.33, "0 to 1.5 eV": 0.32}, "shares_at_the_fermi_level_percent": {"Ti 3d": 58, "As 4p": 21, "Ge 4p": 14, "Ge 4s": 2, "As 4s": 1, "the rest": 3}, "states_at_the_fermi_level_per_eV_per_atom_of_its_element": {"Ti 3d": 0.61, "Ge 4s": 0.021, "Ge 4p": 0.15, "As 4s": 0.008, "As 4p": 0.22}}, "structure": {"origin_choice": 2, "cell": {"a": 3.544, "c": 7.92}, "sites": [["Ti", "2c", 0.25, 0.25, 0.2672], ["Ge", "2a", 0.75, 0.25, 0], ["As", "2c", 0.25, 0.25, 0.6154]], "relaxed_in": "r²SCAN", "starting_structure": "a calculated one from the Alexandria database"}, "ground_state": {"method": "r²SCAN", "program": "our DFT code", "energy_above_hull_meV_per_atom": 129, "magnetic_order": "none"}, "notes_on_the_results": {"notes": ["Part of Ge 4p lies far down, among the s bands, which pull its lower mark down to −10.0 eV, and can pull its centre too, which comes out at −3.94 eV, so neither is given as a value.", "Within 1.5 eV of the Fermi level the density of states, per eV and atom and averaged over about 0.1 eV, is highest (0.96) at the lower end of that range. Within 1.5 eV of the Fermi level it is lowest (0.25) at +1.30 eV."]}, "run_times": {"this_property": ["Our DFT code, r²SCAN single point with density of states (6 atoms, 500 k-points, 3,249-point k-mesh for the density of states): 33 s on 4 vCPUs (Intel Xeon)."]}}